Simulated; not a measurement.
{"formula": "Ba4Ti3O10", "space_group": "Fmm2", "property": "refractive index and optical absorption", "method": {"name": "r²SCAN by independent particles, moved to HSE06's gap, without excitons, local fields, phonons or spin–orbit coupling", "program": "dft", "known_error": "In our tests on 54 crystals with direct gaps over 1.2 eV, it missed the refractive index measured below the gap by 3% on average, while Abbe numbers were about a quarter too high, and absorption near the edge was often only half the measured."}, "notes": ["The onsets share the error of HSE06's gap. In our tests on 25 oxides of early transition metals to which it gave 2 to 4 eV, HSE06 missed the measured gap, mostly an edge of absorption, by 0.4 eV on average, and was usually too wide.", "Coordinates of k are in the reciprocal axes of the conventional cell.", "The remaining notes are on the crystal's structure and ground state.", "The gap in r²SCAN is typically 20 to 30% too narrow, by our tests."], "structure": {"cell": {"a": 5.702, "b": 29.161, "c": 5.723}, "sites": [["Ba", "8c", 0, 0.0677, 0], ["Ba", "8c", 0, 0.2015, 0.0015], ["Ti", "4a", 0, 0, 0.4856], ["Ti", "8c", 0, 0.1374, 0.4878], ["O", "8c", 0, 0.068, 0.5159], ["O", "8c", 0, 0.2036, 0.5151], ["O", "8d", 0.244, 0, 0.2691], ["O", "16e", 0.2446, 0.1369, 0.2669]], "relaxed_in": "r²SCAN", "starting_structure": "a calculated one from the Materials Project"}, "values": {"refractive_index_at_long_wavelengths": 2.16, "electronic_permittivity": 4.67, "refractive_index_at_589_nm": 2.23, "refractive_index_at_589_nm_by_polarisation": {"along a": 2.23, "along b": 2.27, "along c": 2.19}, "birefringence_at_long_wavelengths": 0.066, "birefringence_at_589_nm": 0.079, "abbe_number": 23, "onset_of_direct_absorption_at_1_per_μm_eV": 4.26, "onset_above_band_gap_eV": 0.42, "onset_of_direct_absorption_at_10_per_μm_eV": 4.42, "direct_absorption_at_589_nm_per_μm": 0, "efficiency_of_an_ideal_solar_cell_0.5_μm_thick_by_direct_absorption_percent": 0.0}, "ground_state": {"method": "r²SCAN", "program": "dft", "energy_above_hull_meV_per_atom": 3, "magnetic_order": "none"}, "notes_on_the_results": {"notes": ["Every transition is moved up by 1.10 eV, which makes the least direct gap 4.08 eV, as in HSE06. The band gap in HSE06 is 3.84 eV, and without phonons nothing is absorbed between the two.", "The transition across r²SCAN's least direct gap, at a point near k = (0.07, 1, 0), is weak: its Kane energy 2|p|²/m is 0.12 eV, as a mean over polarisations (0.17 along a, 0.03 along b and 0.17 along c). That is summed over the 2 transitions within about 0.03 eV of the lowest. The first transition at that point whose mean Kane energy is 1 eV or more lies 0.35 eV higher.", "Some polarisation reaches 1 per μm at 4.15 eV, and at 4.30 eV all of them do, a spread of 0.15 eV. By axis, it is first reached at 4.15 eV along a, 4.30 eV along b and 4.30 eV along c.", "Up to 11 eV, the mean ε₂, smoothed, has peaks of 7.1 at 5.9 eV and 5.1 at 8.5 eV."]}, "run_times": {"this_property": ["HSE06 single point with band energies (17 atoms, 49 k-points, bands at 4 k-points): 81 s on 16 vCPUs (AMD EPYC).", "r²SCAN single point with independent-particle optics, 2 runs (17 atoms, 81 k-points): 79 s (1 k-point for the optics, 63 empty bands) and 20 min (87 empty bands) on 4 vCPUs (Intel Xeon).", "Together these used 1.8 vCPU-hours."]}}